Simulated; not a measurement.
{"formula": "C13H8Cu2N3O4", "space_group": "Cc", "property": "surface energy and band edges", "of": {"face": "(0 1 1)", "terminations": ["half a plane of O, with CH2 (out of CuCH2) at 1.09 Å and CHO at 1.37 Å beneath it as cut", "Cu (out of CuCH2), with CHN at 0.22 Å, CuHO at 0.49 Å, C3H2 at 0.89 Å, half a plane of O at 1.03 Å and H at 1.18 Å beneath it as cut"]}, "method": {"name": "r²SCAN+rVV10 on a slab", "program": "dft"}, "notes": ["The cut isn't flat, but goes round some atoms.", "The cut breaks 1.5 Cu–O (1.98 Å), 0.8 Cu–N (2.00 Å) and 0.8 C–C (1.50 Å) bonds per nm², for the two new faces together.", "The slab's two sides differ, so its energy and stress are their means, and any pair of numbers is in the order of the terminations.", "The slab is bare and stoichiometric. A learned potential (PET-OMat) chose its cut.", "The remaining notes are on the crystal's structure and ground state.", "r²SCAN binds monovalent Cu in oxides too weakly against divalent Cu and the metal, by about 0.1 eV for each Cu atom in our test against measurement. So it makes Cu₂O unstable against CuO and Cu, though the real one is stable.", "Without a U, the gap in r²SCAN+rVV10 of a compound with moments on an open d shell can be several times too narrow.", "r²SCAN+rVV10 can choose the wrong magnetic order, or give one to a crystal that really has none."], "caution": "Some of these results are doubtful; see the notes after them.", "values": {"mean_surface_energy_J_per_m2": null, "ionisation_energy_eV": null, "electron_affinity_eV": null}, "structure": {"cell": {"a": 4.783, "b": 25.173, "c": 10.656, "beta": 95.97}, "sites": [["Cu", "4a", 0, 0.1131, 0], ["Cu", "4a", 0.0248, 0.131, 0.535], ["C", "4a", 0.046, 0.1895, 0.2112], ["C", "4a", 0.1079, 0.4353, 0.3077], ["C", "4a", 0.1103, 0.4763, 0.7248], ["C", "4a", 0.1331, 0.236, 0.2731], ["C", "4a", 0.1423, 0.3716, 0.0112], ["C", "4a", 0.3355, 0.2675, 0.225], ["C", "4a", 0.351, 0.2034, 0.0601], ["C", "4a", 0.3547, 0.4671, 0.8041], ["C", "4a", 0.4343, 0.3188, 0.2868], ["C", "4a", 0.4485, 0.2501, 0.1169], ["C", "4a", 0.4621, 0.4929, 0.3837], ["C", "4a", 0.4847, 0.026, 0.7279], ["C", "4a", 0.4878, 0.067, 0.1388], ["O", "4a", 0.1093, 0.1536, 0.7368], ["O", "4a", 0.1387, 0.3951, 0.6139], ["O", "4a", 0.2301, 0.0606, 0.0981], ["O", "4a", 0.3297, 0.33, 0.3887], ["N", "4a", 0.1516, 0.174, 0.106], ["N", "4a", 0.3432, 0.4446, 0.3847], ["N", "4a", 0.3976, 0.1276, 0.507], ["H", "4a", 0.016, 0.3961, 0.3109], ["H", "4a", 0.0405, 0.2477, 0.3571], ["H", "4a", 0.1146, 0.2276, 0.579], ["H", "4a", 0.1486, 0.0012, 0.9486], ["H", "4a", 0.2931, 0.035, 0.6684], ["H", "4a", 0.437, 0.1881, 0.9773], ["H", "4a", 0.3853, 0.3357, 0.744], ["H", "4a", 0.4602, 0.4291, 0.8044]], "relaxed_in": "r²SCAN+rVV10", "starting_structure": "a measured one from the Crystallography Open Database", "slab": {"atoms": 300, "thickness_A": 24.4, "surface_cell": {"a": 4.78, "b": 27.34, "gamma": 92.3}}}, "ground_state": {"method": "r²SCAN+rVV10", "program": "dft", "energy_above_hull_meV_per_atom": 252, "magnetic_order": "antiferromagnetic", "kind_of_order_is_decided_in_this_method": false}, "notes_on_the_results": {"notes": ["Those differ slightly, which adds to the error of any difference between the runs, and can by itself fail a check.", "As cut, the slab has an electric field inside, from a polar cut or from charge that passes between its sides, and it wasn't relaxed. Another termination of this face needn't have one. Such a field tilts a slab's levels, and makes its energy depend on its thickness. So its figures are unreliable, and none is given as a value.", "The remaining notes are on the crystal's structure and ground state.", "The magnetic order is undecided, since the lowest states are too close to rank with confidence."], "on_the_method": {"known_error": "None applies, since it gives no value."}}, "run_times": {"this_property": ["The learned potential PET-OMat, first guess at the structure, which DFT may not use (60 atoms): 29 s on 4 vCPUs (AMD EPYC).", "The learned potential PET-OMat, screening and relaxations of candidate slabs, 10 runs: from 10 s (at most 96 atoms) to 23 min (at most 200 atoms, 9 faces) on 16 vCPUs, summing to 61 min.", "r²SCAN+rVV10 single point, 21 runs (spin-polarised): from 41 s (60 atoms, 20 k-points) to 30 min (120 atoms, 60 k-points, cell with vacuum) on 16 vCPUs (Intel Xeon), summing to 3.8 h.", "r²SCAN+rVV10 single point, 3 runs (300 atoms, spin-polarised, cell with vacuum): from 24 min (25 k-points) to 44 min (24 k-points) on 32 vCPUs (Intel Xeon), summing to 92 min.", "r²SCAN+rVV10 single point, 2 runs (spin-polarised, cell with vacuum): 63 min (180 atoms, 48 k-points) and 5.6 h (300 atoms, 25 k-points) on 32 vCPUs (Intel Xeon).", "r²SCAN+rVV10 single point, with its SCF unconverged, 2 runs (300 atoms, 4 k-points, spin-polarised, cell with vacuum): 60 min to 2.8 h each on 32 vCPUs (Intel Xeon).", "r²SCAN+rVV10 single point, out of memory (300 atoms, 4 k-points, spin-polarised, cell with vacuum): 2 s on 32 vCPUs (Intel Xeon).", "r²SCAN+rVV10 single point with band energies (60 atoms, 15 k-points, bands at 1 k-point, spin-polarised): 43 s on 16 vCPUs (Intel Xeon).", "HSE06 single point with band energies (60 atoms, 15 k-points, bands at 1 k-point, spin-polarised): 2.0 min on 32 vCPUs (Intel Xeon).", "Together these used 462 vCPU-hours.", "These runs were for 9 cuts of its faces together."]}}